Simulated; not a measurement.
{"formula": "CoSb", "space_group": "P6_3/mmc", "property": "relaxed structure and formation energy", "method": {"name": "r²SCAN", "program": "dft", "known_error": "On magnetic metals in our tests, it missed measured formation enthalpies by 0.08 eV per atom and volumes by 2% on average."}, "notes": ["A learned potential took the relaxation's first steps, and DFT finished it. No distortion of lower symmetry was looked for, except any that an order of spins or orbitals brings, so the crystal may be unstable against one.", "The values with spin–orbit coupling rest on a further run, with no atom moved and the spins started along c. All the others leave it out.", "The hull is built from a list of measured and predicted phases of these elements, in the same method. Most of those were relaxed by a learned potential and then loosely by DFT, which in a few left the potential's cell as it was.", "In our tests the cohesive energies of 22 transition metals missed by 0.4 eV per atom on average, and a compound carries its elements' errors in proportion.", "The states at the Fermi level are averaged over about 0.1 eV.", "Our list of phases has no other structure of this formula, so none was compared.", "The relaxed crystal is itself among the listed phases, one from the Materials Project.", "r²SCAN puts the magnetic metals Cr, Fe and Co too low in energy beside many of their compounds, so one that has been made can seem unstable, most of all where that element is among its competing phases. In our tests, the formation energies of CoSb, Co₂P, Zr₂Co, HfCo₂, FeGe, FeSi and Cr₃Si lay about 0.1 to 0.2 eV per atom above measured ones, but those of Pt's alloys with Cr or Fe (CrPt₃, FePt, FePt₃ and Fe₃Pt) lay about as far below.", "r²SCAN can give a metal moments that are too large, or that the real one lacks, and can choose the wrong order."], "caution": "Some of these results are doubtful; see the notes after them.", "values": {"formation_energy_eV_per_atom": -0.027, "energy_above_hull_meV_per_atom": 68, "cohesive_energy_eV_per_atom": 3.66, "band_gap_eV": 0.0, "states_at_fermi_level_per_eV_per_atom": 0.49, "unenhanced_sommerfeld_coefficient_mJ_per_K2_per_mol_of_atoms": 1.15, "density_g_per_cm3": 8.97, "volume_Å3_per_atom": 16.73, "magnetic_order": "antiferromagnetic", "kind_of_order_is_decided_in_this_method": true, "net_moment_μB_per_formula_unit": 0.0, "formation_energy_with_spin_orbit_eV_per_atom": -0.023, "band_gap_with_spin_orbit_eV": 0.0, "states_at_fermi_level_with_spin_orbit_per_eV_per_atom": 0.5, "dimensions_of_bonding": 3, "is_polar": false, "nearest_neighbours_Å": {"Co–Co": 2.58, "Co–Sb": 2.58}, "neighbours": {"Co": "2 Co at 2.58 Å and 6 Sb at 2.58 Å", "Sb": "6 Co at 2.58 Å"}, "shortest_distances_of_other_pairs_Å": {"Sb–Sb": 3.41}, "lowest_mixture_of_other_formulas": [{"formula": "CoSb3", "space_group": "Im-3", "share_of_atoms": 0.667, "formation_energy_eV_per_atom": -0.142, "structure_is_from": "the Materials Project"}, {"formula": "Co", "share_of_atoms": 0.333}], "energy_above_that_mixture_meV_per_atom": 68}, "measured": ["Measured at an unlisted temperature: a = 3.900 Å and c = 5.172 Å (Monatshefte für Chemie 123, 35, 1992; COD 1541039). The relaxed volume is 1.8% smaller.", "The measured enthalpy of formation is −0.203 eV per atom, at 298 K, by direct synthesis calorimetry, taken here to be of the form with space group P6_3/mmc (Meschel and Nash, Journal of Alloys and Compounds, 2020).", "Measurements find no magnetic order, by magnetic and transport measurements, on single crystals of Co₁.₀₅Sb (Xian et al., Journal of Superconductivity and Novel Magnetism, 2018).", "A measured enthalpy of formation is usually for about 298 K, and from the elements in their standard states. It includes zero-point motion and the heat that the compound and its elements take up from 0 K, which a calculated formation energy leaves out.", "Measured: density 8.8 g/cm³.", "Measured: density 8.8 g/cm³ (hexagonal, 298 K).", "Measured: formation enthalpy -41.8 kJ/mol (hexagonal, 298 K).", "Measured: formation enthalpy -41.8 kJ/mol (γ).", "Measured: volume 16.79 Å³/atom (diffraction).", "Measured: volume 17.03 Å³/atom (diffraction)."], "structure": {"cell": {"a": 3.871, "c": 5.158}, "sites": [["Co", "2a", 0, 0, 0], ["Sb", "2c", "1/3", "2/3", 0.25]], "relaxed_in": "r²SCAN", "before_relaxation": {"source": "a measured one from the Crystallography Open Database", "space_group": "P6_3/mmc", "cell": {"a": 3.9, "c": 5.172}, "sites": [["Co", "2a", 0, 0, 0], ["Sb", "2c", "1/3", "2/3", 0.25]]}}, "notes_on_the_results": {"notes": ["The formation energy is relative to ferromagnetic fcc Co (lower in r²SCAN than its usual form) and rhombohedral Sb.", "In its magnetic order, a distortion strains the crystal by up to 0.3%, which is averaged out in the structure that is given."]}, "run_times": {"relaxation_and_ground_state": ["r²SCAN single point, 12 runs: from 2 s (4 atoms, 567 k-points, light settings) to 2.6 min (8 atoms, 432 k-points, spin-polarised, light settings) on 4 vCPUs (AMD EPYC), summing to 5.6 min.", "r²SCAN single point, 2 runs (spin-polarised): 44 s (16 atoms, 252 k-points, light settings) and 44 s (8 atoms, 1,950 k-points) on 16 vCPUs (AMD EPYC).", "r²SCAN relaxation, 2 runs (4 atoms, 700 k-points, spin-polarised, 4 steps): 25 to 32 s each on 4 vCPUs (AMD EPYC).", "r²SCAN relaxation, 3 runs: from 10 s (4 atoms, 3,900 k-points, 3 steps) to 25 s (8 atoms, 280 k-points, spin-polarised, 5 steps) on 16 vCPUs, summing to 60 s.", "r²SCAN single point with band energies (8 atoms, 1,950 k-points, bands at 290 k-points, spin-polarised): 51 s on 16 vCPUs (AMD EPYC).", "r²SCAN single point with density of states (8 atoms, 192 k-points, 1,536-point k-mesh for the density of states, spin-polarised): 13 s on 16 vCPUs (AMD EPYC).", "r²SCAN+SOC single point with density of states (8 atoms, 192 k-points, 1,536-point k-mesh for the density of states): 1.9 min on 16 vCPUs (AMD EPYC).", "Together these used 1.9 vCPU-hours."]}}